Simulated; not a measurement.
{"subject": "Diffusion of one Rh adatom on TiN(111), with a full layer of O in the places of the next N, and H on one O in three", "series": ["Adatoms on TiN(111), with a full layer of O in the places of the next N, and H on one O in three, in which the adatom changes"], "substrate": "The cell has Ti₄₈H₄N₃₆O₂₄ and one adatom, in 10.35 × 10.35 Å at 120°, and is 25.8 Å high. The slab was cut from the bulk crystal, with 7 atomic layers, of which 4 are Ti. The lowest 3 are held at the bulk's places. A held layer of O covers its back. Its lattice constants are r²SCAN+rVV10's. The full, ordered layer is an idealised ending. The clean slab was relaxed in each semilocal method, also from one random shake, which found nothing lower by over 0.02 eV.", "method": {"r²SCAN+rVV10": "Plane-wave PAW in the DFT code, with a cutoff of 570 eV (the middle of a smooth one), 3 × 3 k-points centred on Γ, Gaussian smearing of 0.15 eV extrapolated to zero, and a dipole correction. Spin is collinear, with a free moment. Each site and saddle is converged to 0.03 eV/Å on DFT's own forces, and each saddle's DFT curvature along its path is negative or nearly zero, unless a doubt says otherwise. Forces had an SCF tolerance of 1e-6 eV an atom, which is looser than the default. Each energy had the default, and the program's search for lower electronic states.", "rev-vdW-DF2": "Converged in the same way in the same cell, with a cutoff of 510 eV. r²SCAN+rVV10's points didn't give its barriers, so it had a search of its own, from those paths.", "RPBE": "Converged in the same way in the same cell, with a cutoff of 510 eV. r²SCAN+rVV10's points didn't give its barriers, so it had a search of its own, from those paths.", "search": "The learned potential PET-MAD-S v1.6.0, corrected to this case's 190 r²SCAN+rVV10 points, proposed the structures. From 10 unlike places it found 19 sites and traced 37 paths between sites. Exchange with the surface's atoms isn't covered. Every energy here is DFT's, but which sites a saddle joins, and the stability of each point in other directions, rest on that corrected potential. Two uncorrected potentials also relaxed starts on and between the surface's caps. DFT tried 3 proposals of theirs, which gave no site under the lowest until then.", "left_out": "The energies have no zero-point or thermal part, and no spin–orbit coupling. The cell is neutral, and the surface has no defects but those named."}, "known_errors": ["Against 87 measured barriers on flat faces, mostly of metals, r²SCAN+rVV10's median error is 26% (0.08 eV), more often too high than too low, which misses our mark of 20%. Between cases that share an adatom or a substrate and differ by over 0.1 eV, it has the right order in 169 of 186 pairs, with a mean error of 47% of the mean difference. The measurements have errors too, and those of different laboratories sometimes differ severalfold. Only 9 of them aren't on metals (Ge(001), Si(001), TiO2(110), graphene), and there the median error is 31% (0.09 eV), or 26% in PBEsol.", "Against 26 measured adsorption energies of metal atoms, nearly all on metals, r²SCAN+rVV10's median error is 26% (0.53 eV; always guessing the measured median gives 15%), and it binds too strongly in 21. That misses our mark of 10%.", "A harder search from other starts, begun on another potential, was made for 19 random cases of this sort (4 slower ones, on the less symmetric faces above all, had not ended, and may do worse). It changed 1 of 18 barriers by over 0.03 eV (+0.12 eV), and 3 more had a value in only one of the searches. Rearranged structures are only met by chance, and it met one over 0.1 eV below the usual search's lowest in 4 of those cases. In one its lowest site was 0.1 eV (3%) lower.", "Thicker or wider slabs of this sort weren't tried with an adatom."], "meanings": "An adsorption energy is from the clean slab and the free atom, and is negative where the atom binds. A barrier for hopping is the highest saddle on the lowest route that was found from the adatom's lowest site to a copy of it, less that site's energy. A structure counts as rearranged, and not as a site, if an atom of the slab has left its place, or if the adatom lies over 2 Å below where it would touch the slab from above (by covalent radii). Hydrogen isn't counted in that height, and at a site the hydrogens may have turned, and one may have left its atom, by up to 4.2 Å.", "doubts": ["Some of these results are doubtful; see the notes after them."], "energies_eV": {"adsorption energy": {"r²SCAN+rVV10": -2.589, "rev-vdW-DF2": -2.923}, "adsorption energy in the rearranged structure": {"r²SCAN+rVV10": -4.497}}, "not_found": ["r²SCAN+rVV10 has no barrier for hopping in the easiest direction, as it didn't converge on a saddle at the top of the path."], "agreement_between_methods": ["The barrier for hopping spans 0.039 eV among these 2 methods, or 4% of their mean size.", "The adsorption energy spans 1.050 eV among these 3 methods, or 43% of their mean size.", "They agree on the sign of each energy that more than one of them gives."], "sites_and_saddles_in_r²SCAN+rVV10": {"lowest site": {"nearest_neighbours_A": "1 H at 1.55, 2 O at 2.13, 1 O at 2.23, 1 Ti at 2.54, 2 Ti at 2.83", "height_over_the_clean_slab's_outermost_atom_A": 0.1, "most_displaced_atom_of_the_slab_but_any_H_that_keeps_its_bond": "H, by 3.31 Å, with its neighbours 1 Rh at 1.55 Å", "adatom's_Bader_charge_e": 0.45, "adatom's_Hirshfeld_moment_muB": 0.0, "change_in_the_work_function_eV": 0.48, "atoms_around_the_adatom_A": "Rh 0.00 0.00 0.00; H -0.64 -1.11 0.87; O -1.79 0.23 -1.13; O 1.10 -1.44 -1.13; O 0.95 1.65 -1.15; Ti -0.72 -1.25 -2.09; Ti -0.80 1.65 -2.15; Ti 1.83 0.13 -2.15; H -1.64 -2.85 -0.10; N 0.08 0.13 -3.35; O -1.65 -2.86 -1.06; O -1.66 3.13 -1.18; O 3.54 0.13 -1.18; Ti -3.38 0.07 -2.21; Ti 1.75 -2.90 -2.21"}, "other site 1": {"energy_over_the_lowest_site_eV": 1.015, "nearest_neighbours_A": "1 O at 1.96, 1 O at 2.12, 1 Ti at 2.21, 1 Ti at 2.51", "height_over_the_clean_slab's_outermost_atom_A": -0.29, "most_displaced_atom_of_the_slab_but_any_H_that_keeps_its_bond": "H, by 2.92 Å, with its neighbours 1 O at 0.96 Å", "adatom's_Bader_charge_e": 0.01, "adatom's_Hirshfeld_moment_muB": 0.0, "change_in_the_work_function_eV": -0.04, "atoms_around_the_adatom_A": "Rh 0.00 0.00 0.00; O 1.73 -0.87 -0.28; O -1.82 0.85 -0.66; Ti -0.90 -0.70 -1.90; Ti 1.81 0.65 -1.61; O 1.01 2.45 -0.66; H 1.10 2.58 0.29; H -1.74 -2.26 0.25; Ti -0.81 2.17 -1.80; O -1.75 -2.27 -0.72; N 0.07 0.79 -2.99; Ti 1.75 -2.17 -1.67; N 0.06 -2.20 -2.96; O 3.59 0.84 -0.80; O 0.93 -3.70 -0.78; Ti -3.42 0.82 -1.70; N 2.65 -0.71 -2.95; N -2.58 -0.69 -3.03; H 3.56 -2.09 0.23; H -1.74 3.77 0.29; O -1.66 3.76 -0.67"}, "rearranged structure": {"energy_over_the_lowest_site_eV": -1.908, "nearest_neighbours_A": "1 H at 1.53, 2 H at 1.54, 1 O at 2.23, 2 O at 2.24, 2 Ti at 2.86, 1 Ti at 2.88", "height_over_the_clean_slab's_outermost_atom_A": 0.26, "most_displaced_atom_of_the_slab_but_any_H_that_keeps_its_bond": "H, by 4.67 Å, with its neighbours 1 Rh at 1.54 Å", "adatom's_Bader_charge_e": 0.42, "adatom's_Hirshfeld_moment_muB": 0.0, "change_in_the_work_function_eV": 1.9, "atoms_around_the_adatom_A": "Rh 0.00 0.00 0.00; H -0.58 -0.99 1.02; H -0.59 0.99 1.02; H 1.14 0.00 1.03; O -1.78 0.00 -1.35; O 0.90 -1.54 -1.34; O 0.90 1.55 -1.35; Ti -0.85 -1.49 -2.28; Ti -0.85 1.50 -2.28; Ti 1.74 -0.01 -2.30; N 0.01 0.00 -3.52; O -1.72 2.99 -1.37; O -1.72 -3.00 -1.37; O 3.47 0.00 -1.37; Ti -3.48 0.00 -2.31; Ti 1.75 -3.02 -2.31; Ti 1.78 2.96 -2.39"}}, "in_the_other_searches": {"rev-vdW-DF2": {"lowest site": {"nearest_neighbours_A": "1 H at 1.56, 2 O at 2.11, 1 O at 2.20, 1 Ti at 2.54, 2 Ti at 2.78", "size_of_the_adatom's_moment_muB": 0.0}, "saddle of the easiest hop": {"nearest_neighbours_A": "1 H at 1.71, 1 O at 2.09, 1 O at 2.10, 1 Ti at 2.47", "size_of_the_adatom's_moment_muB": 0.28}}}, "clean_surface": {"work_function_eV": {"r²SCAN+rVV10": 3.55, "rev-vdW-DF2": 3.85}, "top_layer's_d_band_centre_from_the_Fermi_level_eV": {"r²SCAN+rVV10": {"Ti": 0.75}}}, "free_atom": {"moment_muB": {"r²SCAN+rVV10": 3.0, "rev-vdW-DF2": 3.0}}, "notes_on_the_results": {"doubts": ["The search in RPBE ended with a site or path that DFT hadn't converged and that might change a barrier.", "r²SCAN+rVV10 converged on a lower minimum than the one given, which the search's last paths don't include, so it may have missed a lower site.", "rev-vdW-DF2 converged on a lower minimum than the one given, which the search's last paths don't include, so it may have missed a lower site.", "RPBE converged on a lower minimum than the one given, which the search's last paths don't include, so it may have missed a lower site.", "The search met a structure in which the atom has gone beneath the surface, or displaced or reacted with its atoms, and which is 1.91 eV lower in r²SCAN+rVV10, 1.64 eV lower in rev-vdW-DF2 and 0.76 eV lower in RPBE. So any barriers are those of a metastable adatom, and the barrier to that structure, which wasn't calculated, may be lower.", "In r²SCAN+rVV10, rev-vdW-DF2 and RPBE a path between sites that is lower than the hop leads down into a rearranged structure, on the corrected potential. It wasn't counted as a hop, so the atom may well sink or react before it hops, and no rates are given.", "At the lowest site one O–H bond has gone from 0.96 to 3.78 Å, with that H 1.55 Å from the adatom. So the adsorption energy includes a partial or whole reaction with the surface, and a hop may break and remake such bonds. Routes on which the atom carries that H away weren't counted, and may be far easier."]}, "run_times": ["r²SCAN+rVV10 relaxation of a clean slab (112 atoms): 1,035 s on 16 vCPUs (Intel Xeon).", "search for sites and paths on the learned potential PET-MAD-S v1.6.0 (113 atoms): 5,314 s on 8 vCPUs (Intel Xeon).", "r²SCAN+rVV10 single points that steer the search in the DFT code, 57 runs (113 atoms): 130 to 1,813 s each on 16 vCPUs (AMD EPYC, AMD EPYC 9755, AMD EPYC 9R45, Intel Xeon, Intel Xeon 6975P-C).", "search for sites and paths on the learned potential PET-MAD-S v1.6.0, corrected to the DFT points so far, 24 runs (113 atoms): 1,756 to 5,669 s each on 16 vCPUs (AMD EPYC, Intel Xeon).", "r²SCAN+rVV10 points that settle a minimum, and its search for lower states, in the DFT code, 8 runs (113 atoms): 812 to 4,244 s each on 16 vCPUs (AMD EPYC, Intel Xeon).", "r²SCAN+rVV10 points that settle a saddle, and its search for lower states, in the DFT code, 13 runs (113 atoms): 579 to 3,899 s each on 16 vCPUs (AMD EPYC, AMD EPYC 9755, Intel Xeon, Intel Xeon 6975P-C).", "search for sites between the caps, on the learned potential PET-MAD-S v1.6.0 (113 atoms): 75 s on 16 vCPUs (Intel Xeon).", "search for sites between the caps, on the learned potential PET-OMAD-S v1.0.0 (113 atoms): 70 s on 16 vCPUs (Intel Xeon).", "r²SCAN+rVV10 single point of a clean slab, with the search for lower states, in the DFT code (112 atoms): 778 s on 16 vCPUs (AMD EPYC).", "r²SCAN+rVV10 states of a free atom in the DFT code (1 atoms): 56 s on 8 vCPUs (AMD EPYC).", "rev-vdW-DF2 relaxation of a clean slab, 2 runs (112 atoms): 41 to 422 s each on 16 vCPUs (AMD EPYC).", "rev-vdW-DF2 single point of a clean slab, with the search for lower states, in the DFT code (112 atoms): 1,004 s on 16 vCPUs (Intel Xeon).", "rev-vdW-DF2 states of a free atom in the DFT code (1 atoms): 38 s on 8 vCPUs (AMD EPYC).", "rev-vdW-DF2 points that settle a minimum, and its search for lower states, in the DFT code, 8 runs (113 atoms): 613 to 967 s each on 16 vCPUs (AMD EPYC, AMD EPYC 9755, Intel Xeon, Intel Xeon 6975P-C, Intel Xeon Platinum 8375C).", "rev-vdW-DF2 single points that steer the search in the DFT code, 23 runs (113 atoms): 73 to 516 s each on 16 vCPUs (AMD EPYC, AMD EPYC 9755, Intel Xeon, Intel Xeon 6975P-C).", "search for sites and paths on the learned potential PET-OMat-S v1.0.0, corrected to the DFT points so far, 12 runs (113 atoms): 1,399 to 3,384 s each on 16 vCPUs (AMD EPYC, Intel Xeon).", "rev-vdW-DF2 points that settle a saddle, and its search for lower states, in the DFT code, 8 runs (113 atoms): 258 to 2,123 s each on 16 vCPUs (AMD EPYC, AMD EPYC 9755, Intel Xeon, Intel Xeon 6975P-C, Intel Xeon Platinum 8375C).", "RPBE relaxation of a clean slab, 2 runs (112 atoms): 40 to 530 s each on 16 vCPUs (AMD EPYC).", "RPBE single point of a clean slab, with the search for lower states, in the DFT code (112 atoms): 351 s on 16 vCPUs (Intel Xeon).", "RPBE states of a free atom in the DFT code (1 atoms): 24 s on 8 vCPUs (AMD EPYC).", "RPBE points that settle a minimum, and its search for lower states, in the DFT code, 11 runs (113 atoms): 380 to 3,216 s each on 16 vCPUs (AMD EPYC, AMD EPYC 9755, Intel Xeon, Intel Xeon Platinum 8375C).", "RPBE single points that steer the search in the DFT code, 28 runs (113 atoms): 84 to 1,352 s each on 16 vCPUs (AMD EPYC, AMD EPYC 9755, Intel Xeon, Intel Xeon 6975P-C, Intel Xeon Platinum 8488C).", "RPBE points that settle a saddle, and its search for lower states, in the DFT code, 9 runs (113 atoms): 225 to 2,470 s each on 16 vCPUs (AMD EPYC, AMD EPYC 9755, Intel Xeon, Intel Xeon 6975P-C, Intel Xeon Platinum 8375C)."]}